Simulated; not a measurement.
{"material": "amorphous SiO₂/largely crystalline HfO₂ with an oxide layer of 75% Dy and 25% Sm", "family": "dipole layers between amorphous silica and largely crystalline hafnia", "design": {"dopant": "Dy", "codopant": "Sm", "share": 25}, "added_cations_1e14_per_cm2": {"Dy": 5.44, "Sm": 1.81}, "method": "Learned potentials made this structure. NEP89 quenched the two films, and PET-MAD relaxed them, and then, with every mass set to 25 u, melted the middle of the stack at 5000 K, held it at 3200 K for 4.5 ps, cooled it to 1400 K in 9 ps and then to 100 K, and relaxed it. r²SCAN in our DFT code at 500 eV (PAW, Γ point, dipole correction) then relaxed it for up to 12 steps, towards 0.12 eV/Å. Atoms tagged 0 stayed where the potentials put them, and those tagged 2 moved as one body. The undoped stacks' and crystalline oxides' values were calculated beforehand in our DFT code, with the same PAW files. A threshold shift is the vacuum step of a blank, which is the same stack with a layer of HfO₂, less this stack's. The learned potential is poor for open 4f shells, so it melted Y in place of Dy, and only the DFT relaxation tells the two apart. There Dy is trivalent, with its 4f electrons held in the core, so their levels are left out of the gap. The learned potential is poor for open 4f shells, so it melted Y in place of Sm, and only the DFT relaxation tells the two apart. There Sm is trivalent, with its 4f electrons held in the core, so their levels are left out of the gap.", "check_against_measurements": "This method missed its check: for six elements, differences between mean shifts were 0.32 V off, where 0.25 was allowed and predicting no change gives 0.44. That supports a large change's direction, and not its size. The other quantities are unchecked. Measured with Dy alone, in other stacks: about −0.25 V from a 1 nm cap, of which an unknown share reached the interface (Van Elshocht et al., Journal of Vacuum Science and Technology B 27, 209, 2009). No measured shift was compared for Sm.", "limits": "There is no silicon channel, gate metal or fixed charge, and the layer was put at the interface by hand. The potentials have no explicit long-range electrostatics. PET-MAD's energies favour large dipoles more than r²SCAN's do, so it probably exaggerates differences between layers. The slab's free faces can set its gap. The melt's height is fixed by an assumed volume for each oxide, which the added thickness mostly repeats.", "note": "This is one small glass. Its step scatters from glass to glass by 0.6 to 1.2 V, depending on the layer, so only the mean of many is a prediction. A state's shares are as our DFT code divides it among the atoms, and another division would give other shares.", "caution": "Some of these results are doubtful; see the notes after them.", "zero_of_the_shifts": "The blank only adds HfO₂ to HfO₂, which should shift nothing, yet its vacuum step lies 0.26 ± 0.05 V from that of the stack with no layer, for an unknown cause. So the zero of these shifts is unsure by about that much, and those from the blank were mostly more negative than the measured ones.", "threshold_shift_of_all_cells_V": {"mean": -0.396, "standard_error": 0.062, "cells": 128, "mean_from_the_stack_with_no_layer": -0.131}, "r2SCAN": {"vacuum_step_hafnia_less_silica_eV": -1.019, "slab_gap_eV": 3.937, "highest_filled_state_shares": {"Si": 0.0, "O": 0.94, "Hf": 0.01, "Dy": 0.03, "Sm": 0.02}, "lowest_empty_state_shares": {"Si": 0.0, "O": 0.39, "Hf": 0.61, "Dy": 0.0, "Sm": 0.0}, "threshold_shift_V": -0.454, "largest_force_left_eV_per_angstrom": 0.085, "dopants": {"Dy": {"effective_coordination_number": 4.81, "oxygen_bond_angstrom": 2.23, "share_of_its_oxygens_on_Si": 0.19, "share_of_its_oxygens_on_Hf": 0.71}, "Sm": {"effective_coordination_number": 4.9, "oxygen_bond_angstrom": 2.265, "share_of_its_oxygens_on_Si": 0.44, "share_of_its_oxygens_on_Hf": 0.44}}, "Si_O_Si_bridges": 45, "oxygens_on_one_Si": 6, "O_O_bonds": 0}, "structure_from_the_learned_potentials": {"cell_angstrom": [10.5, 10.5, 29.0], "elements": "Si Si O O O O O Si O O Si O O O Si O O O Si O O Si Si O O O O Si O O O O Si O Si O Si O Si O O O O O Si O Si Si Si O O Si Si O O O O O O Si O O O O O Si O Si Si O Si O O O O Hf O Hf Hf Hf O O O O O O Hf Hf Hf O O O Hf Hf Hf O O O O O Hf O O O O Hf Hf O O Hf O Hf O O O Hf Hf O O O Hf Hf O O Hf O Hf Hf O Hf O Hf O O O O O O O O O O O O O Dy O Dy Dy Dy O O Dy Dy O Sm O Sm O O O O O O", "tags": "00011101010000001100100100011011000111101101111110000000010110110001011022212212211211211212211211212222111122221212121212111122212211111111222211111111111111111111", "positions_angstrom": [[7.484, 8.54, 6.088], [7.099, 0.85, 6.076], [1.597, 6.34, 5.746], [4.868, 0.388, 11.134], [6.456, 2.593, 10.778], [7.535, 0.598, 11.892], [4.735, 9.194, 8.754], [3.457, 10.054, 11.335], [6.748, 2.186, 5.21], [9.917, 2.003, 11.504], [2.865, 2.581, 6.213], [6.34, 3.605, 7.321], [8.898, 7.745, 6.135], [1.711, 3.65, 5.776], [1.023, 4.974, 6.387], [5.766, 0.5, 6.976], [2.509, 4.442, 12.394], [7.595, 5.026, 11.757], [5.43, 6.338, 5.852], [4.28, 2.982, 5.573], [1.449, 1.218, 14.532], [6.027, 9.98, 8.227], [9.657, 0.68, 7.907], [9.514, 4.32, 10.173], [5.428, 6.012, 7.467], [2.886, 7.628, 7.702], [1.308, 4.886, 7.989], [3.547, 4.99, 11.296], [0.027, 8.313, 10.885], [9.919, 5.189, 6.195], [6.745, 0.31, 9.413], [9.898, 6.135, 12.186], [6.574, 5.019, 8.103], [10.076, 2.051, 8.701], [5.82, 3.424, 5.78], [1.36, 3.087, 10.027], [6.347, 0.968, 10.841], [3.938, 6.854, 13.924], [0.088, 7.622, 12.41], [6.456, 7.503, 5.422], [2.306, 0.586, 11.63], [8.635, 6.962, 10.047], [7.07, 8.876, 7.636], [9.192, 0.532, 13.859], [6.371, 4.177, 11.08], [6.331, 4.896, 9.643], [8.903, 5.634, 10.99], [3.248, 7.473, 12.624], [8.697, 1.499, 12.653], [3.097, 2.569, 7.812], [2.08, 8.963, 5.616], [1.762, 10.338, 6.447], [2.645, 7.499, 6.098], [8.332, 1.097, 7.096], [2.472, 10.2, 7.89], [7.482, 9.965, 5.276], [10.321, 6.966, 8.146], [2.804, 9.045, 10.188], [4.007, 6.961, 5.408], [9.766, 8.068, 9.421], [3.797, 9.007, 12.544], [2.395, 1.121, 5.692], [9.564, 9.655, 8.83], [3.389, 4.491, 9.737], [0.201, 0.15, 6.776], [9.241, 6.435, 7.025], [7.943, 5.784, 7.716], [10.237, 2.861, 10.117], [3.154, 8.936, 8.624], [8.112, 2.827, 13.289], [2.29, 3.753, 8.808], [5.884, 4.93, 5.124], [5.635, 4.22, 21.86], [5.637, 7.72, 21.853], [8.163, 0.726, 22.054], [0.219, 7.685, 19.684], [8.16, 7.724, 22.051], [4.378, 0.72, 23.437], [5.37, 0.662, 19.608], [9.628, 4.222, 23.449], [2.908, 7.717, 22.044], [4.268, 9.443, 19.899], [6.803, 5.959, 20.21], [0.388, 0.733, 21.856], [4.341, 5.851, 19.426], [1.578, 6.059, 20.223], [4.38, 4.218, 23.442], [7.843, 2.44, 18.251], [2.8, 9.524, 18.276], [5.668, 2.472, 23.817], [3.385, 5.916, 16.312], [0.384, 4.22, 21.866], [9.629, 7.723, 23.438], [8.129, 5.89, 18.457], [0.366, 4.39, 19.751], [3.229, 2.466, 23.872], [1.59, 9.454, 20.144], [1.692, 4.447, 18.232], [0.42, 9.474, 23.8], [1.189, 2.471, 20.142], [1.797, 9.47, 22.333], [0.386, 7.719, 21.855], [2.912, 0.723, 22.046], [3.23, 9.468, 23.858], [6.723, 0.492, 18.042], [0.277, 0.574, 19.776], [5.532, 4.224, 19.79], [9.334, 7.671, 18.042], [8.479, 5.978, 23.87], [9.632, 0.724, 23.44], [5.639, 0.73, 21.858], [1.793, 2.47, 22.346], [1.55, 7.76, 18.135], [5.668, 9.471, 23.804], [9.258, 3.857, 18.637], [7.045, 5.972, 22.342], [3.403, 1.15, 15.291], [8.16, 4.223, 22.063], [9.948, 8.256, 13.799], [3.23, 5.973, 23.868], [5.441, 7.749, 19.627], [7.047, 9.474, 22.341], [9.131, 0.99, 18.777], [6.694, 4.26, 18.174], [8.177, 9.458, 18.522], [4.014, 0.632, 18.045], [4.377, 7.717, 23.432], [1.792, 5.967, 22.345], [8.481, 9.473, 23.869], [2.816, 6.179, 18.096], [0.419, 5.975, 23.816], [7.044, 2.474, 22.348], [3.712, 2.324, 13.737], [7.742, 2.261, 16.278], [2.576, 9.631, 16.082], [1.64, 7.534, 12.806], [6.907, 7.694, 18.254], [9.56, 5.998, 19.918], [6.801, 9.478, 20.163], [4.184, 7.972, 17.872], [8.481, 2.472, 23.876], [5.668, 5.971, 23.809], [0.42, 2.47, 23.819], [2.909, 4.219, 22.06], [8.467, 5.655, 16.438], [2.679, 2.428, 18.275], [6.725, 8.479, 15.351], [0.309, 10.078, 15.116], [7.173, 0.247, 15.412], [7.738, 4.043, 15.037], [5.047, 0.033, 15.193], [3.411, 2.831, 16.315], [8.598, 7.661, 15.674], [4.533, 8.242, 15.581], [6.836, 2.413, 20.13], [3.893, 4.526, 14.636], [5.002, 4.48, 11.858], [1.868, 2.311, 12.637], [5.884, 4.71, 14.847], [1.362, 0.59, 18.102], [9.561, 9.357, 19.98], [4.323, 2.615, 19.694], [3.577, 6.608, 11.283], [8.962, 9.754, 16.467]]}, "structure_after_r2SCAN": {"cell_angstrom": [10.5, 10.5, 29.0], "elements": "Si Si O O O O O Si O O Si O O O Si O O O Si O O Si Si O O O O Si O O O O Si O Si O Si O Si O O O O O Si O Si Si Si O O Si Si O O O O O O Si O O O O O Si O Si Si O Si O O O O Hf O Hf Hf Hf O O O O O O Hf Hf Hf O O O Hf Hf Hf O O O O O Hf O O O O Hf Hf O O Hf O Hf O O O Hf Hf O O O Hf Hf O O Hf O Hf Hf O Hf O Hf O O O O O O O O O O O O O Dy O Dy Dy Dy O O Dy Dy O Sm O Sm O O O O O O", "tags": "00011101010000001100100100011011000111101101111110000000010110110001011022212212211211211212211211212222111122221212121212111122212211111111222211111111111111111111", "positions_angstrom": [[7.484, 8.54, 6.088], [7.099, 0.85, 6.076], [1.597, 6.34, 5.746], [4.813, 0.517, 11.047], [6.547, 2.583, 10.693], [7.552, 0.491, 11.81], [4.735, 9.194, 8.754], [3.446, 10.128, 11.32], [6.748, 2.186, 5.21], [9.882, 2.107, 11.349], [2.865, 2.581, 6.213], [6.34, 3.605, 7.321], [8.898, 7.745, 6.135], [1.711, 3.65, 5.776], [1.023, 4.974, 6.387], [5.766, 0.5, 6.976], [2.604, 4.583, 12.186], [7.732, 4.994, 11.755], [5.43, 6.338, 5.852], [4.28, 2.982, 5.573], [1.586, 1.644, 14.673], [6.027, 9.98, 8.227], [9.657, 0.68, 7.907], [9.574, 4.432, 10.05], [5.428, 6.012, 7.467], [2.886, 7.628, 7.702], [1.308, 4.886, 7.989], [3.69, 5.054, 11.114], [0.162, 8.307, 10.737], [9.919, 5.189, 6.195], [6.756, 0.303, 9.391], [9.995, 6.189, 12.11], [6.574, 5.019, 8.103], [10.076, 2.051, 8.701], [5.82, 3.424, 5.78], [1.391, 3.135, 9.982], [6.347, 0.969, 10.803], [4.243, 6.891, 13.604], [0.29, 7.656, 12.26], [6.456, 7.503, 5.422], [2.233, 0.526, 11.768], [8.629, 7.044, 10.039], [7.07, 8.876, 7.636], [9.492, 0.651, 13.575], [6.491, 4.152, 11.067], [6.437, 4.916, 9.654], [8.97, 5.708, 10.933], [3.444, 7.485, 12.374], [8.748, 1.48, 12.427], [3.097, 2.569, 7.812], [2.08, 8.963, 5.616], [1.762, 10.338, 6.447], [2.645, 7.499, 6.098], [8.332, 1.097, 7.096], [2.472, 10.2, 7.89], [7.482, 9.965, 5.276], [10.321, 6.966, 8.146], [2.793, 9.114, 10.178], [4.007, 6.961, 5.408], [9.784, 8.094, 9.37], [3.935, 9.046, 12.439], [2.395, 1.121, 5.692], [9.544, 9.673, 8.805], [3.506, 4.484, 9.594], [0.201, 0.15, 6.776], [9.241, 6.435, 7.025], [7.943, 5.784, 7.716], [10.262, 2.963, 10.014], [3.154, 8.936, 8.624], [7.914, 2.66, 13.074], [2.328, 3.77, 8.768], [5.884, 4.93, 5.124], [5.597, 4.347, 21.277], [5.599, 7.847, 21.27], [8.124, 0.853, 21.471], [0.196, 7.826, 19.12], [8.121, 7.852, 21.468], [4.34, 0.847, 22.854], [5.332, 0.823, 19.035], [9.59, 4.349, 22.866], [2.87, 7.844, 21.461], [4.255, 9.577, 19.313], [6.761, 6.1, 19.644], [0.35, 0.86, 21.273], [4.308, 5.974, 18.866], [1.555, 6.2, 19.632], [4.342, 4.345, 22.86], [7.818, 2.593, 17.74], [2.824, 9.598, 17.741], [5.63, 2.599, 23.234], [3.207, 5.934, 15.802], [0.346, 4.347, 21.283], [9.59, 7.85, 22.855], [8.118, 6.025, 17.92], [0.339, 4.512, 19.185], [3.191, 2.593, 23.289], [1.589, 9.585, 19.569], [1.638, 4.551, 17.669], [0.382, 9.602, 23.217], [1.174, 2.574, 19.551], [1.758, 9.598, 21.75], [0.348, 7.846, 21.272], [2.874, 0.85, 21.464], [3.191, 9.595, 23.275], [6.694, 0.666, 17.501], [0.265, 0.692, 19.2], [5.474, 4.349, 19.21], [9.303, 7.851, 17.555], [8.44, 6.105, 23.288], [9.594, 0.851, 22.858], [5.601, 0.857, 21.275], [1.754, 2.597, 21.763], [1.506, 7.92, 17.534], [5.63, 9.598, 23.222], [9.235, 3.976, 18.131], [7.006, 6.1, 21.759], [3.66, 1.251, 15.045], [8.122, 4.35, 21.48], [10.222, 8.393, 13.59], [3.192, 6.1, 23.286], [5.433, 7.853, 19.052], [7.009, 9.602, 21.758], [9.08, 1.145, 18.334], [6.692, 4.407, 17.639], [8.154, 9.626, 18.027], [3.961, 0.755, 17.443], [4.339, 7.844, 22.849], [1.754, 6.094, 21.762], [8.443, 9.6, 23.286], [2.756, 6.306, 17.557], [0.38, 6.102, 23.234], [7.006, 2.601, 21.765], [3.842, 2.326, 13.406], [7.876, 2.451, 15.797], [2.745, 9.756, 15.553], [1.844, 7.426, 12.542], [6.877, 7.828, 17.671], [9.547, 6.134, 19.359], [6.759, 9.611, 19.603], [4.177, 8.06, 17.314], [8.442, 2.6, 23.293], [5.63, 6.098, 23.226], [0.382, 2.597, 23.236], [2.87, 4.346, 21.477], [8.662, 5.826, 15.978], [2.605, 2.565, 17.671], [6.946, 8.676, 14.793], [0.555, 10.366, 15.088], [7.382, 0.46, 14.879], [7.983, 4.243, 14.574], [5.26, 0.146, 14.749], [3.861, 2.988, 15.996], [8.79, 7.858, 15.249], [4.796, 8.449, 15.07], [6.754, 2.545, 19.582], [4.149, 4.578, 14.293], [5.092, 4.483, 11.779], [1.823, 2.458, 12.583], [6.18, 5.01, 14.555], [1.264, 0.609, 17.433], [9.555, 9.501, 19.466], [4.247, 2.742, 19.1], [3.818, 6.666, 11.007], [9.018, 9.968, 16.092]]}, "notes_on_the_results": {"known_limit": "Where our DFT code holds a lanthanide's 4f shell in the core, it uses pslibrary's PAW files with an added f projector. That projector was set by agreement with VASP, so a repeat in VASP isn't wholly independent. "}, "run_times": ["melt and quench of 2 cells with the learned potential PET-MAD, 64 runs (164 atoms): 2,102 to 5,793 s each on 4 vCPUs (AMD EPYC, Intel Xeon).", "r²SCAN relaxation in our DFT code, 128 runs (164 atoms): 162 to 1,256 s each on 16 vCPUs (AMD EPYC, Intel Xeon).", "HSE06 single point in our DFT code, 4 runs (164 atoms): 432 to 1,277 s each on 16 vCPUs (AMD EPYC, Intel Xeon)."]}